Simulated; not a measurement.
{"formula": "Rb2MoO3(SeO3)", "space_group": "Pnma", "property": "lattice thermal conductivity", "of": {"temperature_K": 600}, "method": {"name": "the phonons' Boltzmann equation with three-phonon, four-phonon and isotope scattering, and wave-like tunnelling between branches, on forces from r²SCAN", "program": "The DFT code, phono3py 4.13 and FourPhonon 1.3, with our own scripts for the force constants", "known_error": "In our tests near 300 K, some in PBEsol, crystals that were too anharmonic for this method or had imaginary modes came out at 0.3 to 4 times the measured value."}, "notes": ["An element's sites are numbered in the order in which the structure lists them.", "Wavevectors q are in the reciprocal axes of the conventional cell.", "The remaining notes are on the crystal's structure and ground state.", "In a wide-gap oxide of Ti, V, Nb, Ta, Mo or W, the gap in r²SCAN is typically 0 to 15% below the measured edge of absorption, by our tests."], "caution": "Some of these results are doubtful; see the notes after them.", "structure": {"cell": {"a": 7.811, "b": 6.204, "c": 14.424}, "sites": [["Rb", "4c", 0.1266, 0.25, 0.0328], ["Rb", "4c", 0.1578, 0.25, 0.2993], ["Mo", "4c", 0.1013, 0.25, 0.7691], ["Se", "4c", 0.0826, 0.25, 0.5623], ["O", "4c", 0.2578, 0.25, 0.4981], ["O", "4c", 0.329, 0.25, 0.7778], ["O", "8d", 0.0469, 0.0253, 0.8349], ["O", "8d", 0.1111, 0.0481, 0.6438]], "relaxed_in": "r²SCAN", "starting_structure": "a measured one from the Crystallography Open Database"}, "values": {"conductivity_W_per_m_K": null}, "ground_state": {"method": "r²SCAN", "program": "dft", "energy_above_hull_meV_per_atom": 0, "magnetic_order": "none"}, "notes_on_the_results": {"notes": ["The conductivity isn't settled, since the calculation gives its phonons a mean width of 13.9% of their frequencies, which is too wide for the method, whose limit is 8%. That width may be the method's error, since the crystal has stiff bonds, with phonons up to 949 cm⁻¹, and where such bonds swing, as in a molecular ion, this method can overstate four-phonon scattering. Without four-phonon scattering, whose calculated rates are unsure once they are so high, the mean width would be 6.8%. The fitted force constants give no imaginary phonon.", "The solution itself came to 0.63 W/(m K), as a mean over directions. That and the figures below may be far off, and count as no values. In our tests, crystals that were too anharmonic mostly came out at 0.4 to 0.9 times their measured conductivities, but CuI at 4 times. The force constants were fitted to the forces in 36 randomly displaced supercells, with Born charges found by perturbation theory with r²SCAN.", "By direction, the solution came to 0.86 W/(m K) along a, 0.53 along b and 0.49 along c.", "The heat capacity is 2.19 MJ/(m³ K). In displacements as large as classical thermal motion's, the cubic forces are 23% of the harmonic ones. The strongest bonds set that figure, which says little of a loosely held atom. Over all the modes, most of which carry little heat, the phonons' widths are on average 13.9% of their frequencies, and would be 6.8% without four-phonon scattering. Four-phonon collisions make 33% of the scattering of those that carry the heat.", "Half of the heat is carried by phonons below 61 cm⁻¹, and nine tenths below 795, in a spectrum that reaches 949 and whose widest gap runs from 518 to 668. Half is carried by free paths of over 1.3 nm, in modes that hold 1.6% of the heat capacity. Half is carried by phonons that are faster than 1.8 km/s, and half by those that live longer than 0.65 ps. These medians follow whichever modes still carry the heat, so more scattering can raise them.", "By frequency, in steps of 100 cm⁻¹ from zero, the shares of the heat are 58, 12, 4, 4, 1, 0, 0, 11 and 8%, with 1% above 900. By branch, counted from the lowest at each wavevector, the first 6 carry 18, 14, 9, 2, 3 and 1%, and the other 114 together 54%.", "These are the 8 modes with the largest shares of the heat on this mesh of 105 wavevectors, each with its number of equivalent wavevectors, its frequency, speed and lifetime, and their joint share: branch 3 at q = (1/5, 0, 0), ×2, 30 cm⁻¹, 3.3 km/s, 3.5 ps, 3.7%; branch 1 at q = (1/5, 0, 0), ×2, 16 cm⁻¹, 1.8 km/s, 10 ps, 3.4%; branch 2 at q = (0, 0, 1/3), ×2, 15 cm⁻¹, 1.8 km/s, 9.8 ps, 3.0%; branch 1 at q = (1/5, 1/7, 0), ×4, 19 cm⁻¹, 1.6 km/s, 4.9 ps, 2.1%; branch 2 at q = (1/5, 1/7, 1/3), ×8, 27 cm⁻¹, 1.9 km/s, 2.0 ps, 2.0%; branch 1 at q = (0, 0, 1/3), ×2, 12 cm⁻¹, 1.6 km/s, 8.0 ps, 1.8%; branch 1 at q = (1/5, 1/7, 1/3), ×8, 26 cm⁻¹, 1.8 km/s, 1.9 ps, 1.7%; branch 2 at q = (1/5, 0, 1/3), ×4, 24 cm⁻¹, 1.9 km/s, 2.7 ps, 1.7%. The modes nearest Γ also stand for the longer waves that the mesh misses, so their shares, and those of the lowest frequencies, depend on the mesh. The four-phonon rates are sampled at random, so the lifetime and share of a mode that is scattered mostly that way can be far off.", "It would be 26% higher without four-phonon scattering, 2% higher with one isotope of each element, and the same by relaxation times, which treat every collision as resisting the flow. Tunnelling between modes gives 63% of it, or 0.40 W/(m K), which is left out of the shares of the heat above. Our own correction for the longest sound waves, which phono3py's mesh samples poorly, gives 5% of the conductivity. In grains of 100 nm, whose walls scatter every phonon, it is 0.62 W/(m K), or 98% as much. That includes 0.40 W/(m K) of tunnelling, which was calculated again with the walls' scattering added to the modes' widths. Of the heat in those grains, tunnelling aside, half is carried below 65 cm⁻¹ and nine tenths below 798, and the lowest three branches carry 38%. With tunnelling, the conductivity within such a grain is 0.84 W/(m K) along a, 0.53 along b and 0.48 along c. Tunnelling isn't calculated again for the mean values without four-phonon scattering and with one isotope of each element, but is held at 0.40 W/(m K).", "By the fitted force constants, the lowest optical mode at Γ is 30 cm⁻¹, moving the atoms mostly along b, with 33% of its kinetic energy on Rb (30% on Rb2), 32% on Mo and 27% on O (15% on O3); and the lowest mode of the waves that double the cell, at q = (0, 0, 1/2), is 18 cm⁻¹, moving the atoms mostly along b, with 38% of its kinetic energy on Rb (21% on Rb2 and 16% on Rb1), 23% on Mo, 23% on O and 16% on Se. Under 40 cm⁻¹ the fit can be off by tens of cm⁻¹, and can hide a weak instability. A mode can be low because its atoms are heavy, so these shares needn't show which atom is held most loosely.", "At 600 K its phonons are strongly damped. Heat then also shifts their frequencies, which is left out, and can change the value by a third or more. The widths and the four-phonon share may be too high, and the conductivity too low, since the crystal has stiff bonds, with phonons up to 949 cm⁻¹, and where such bonds swing, as in a molecular ion, this method can overstate four-phonon scattering.", "A separate calculation of its harmonic spectrum, by frozen waves, found no imaginary mode at its own wavevectors."]}, "run_times": {"this_property": ["Drawing of randomly displaced supercells: 3 s on 4 vCPUs (AMD EPYC).", "r²SCAN single point, 40 runs: from 9 s (120 atoms, 2 k-points) to 66 s (200 atoms, 2 k-points) on 16 vCPUs, summing to 18 min.", "r²SCAN DFPT permittivity and Born charges with their ground state (40 atoms, 18 k-points, further k-points of its own for the field's response): 48 s on 16 vCPUs (AMD EPYC).", "phono3py and FourPhonon, phonon Boltzmann transport with three-phonon scattering and randomly sampled four-phonon processes, after a fit of force constants to given forces (40 atoms, 105 three-phonon q-points): 9.2 min on 16 vCPUs (AMD EPYC).", "Together these used 7.5 vCPU-hours."]}}